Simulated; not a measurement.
{"formula": "HfCoIn", "space_group": "Cmcm", "property": "plasma frequency and Fermi velocity", "method": {"name": "r²SCAN", "program": "The DFT code and BoltzTraP2 26.3.1", "known_error": "In our tests on 28 metals, its plasma frequencies missed the measured ones by 13% in the median and were mostly too high, most of all in the magnets Fe and FeSn, at 1.7 and 2.6 times the measured."}, "notes": ["BoltzTraP2 interpolated the bands from 2128 irreducible k-points. The sums over the Fermi surface are at 300 K, without spin–orbit coupling. The plasma frequency is Drude's, unscreened. All electrons are taken to have one mean free path λ, which isn't calculated. Correlations that make electrons heavier are left out.", "These are the figures of the magnetic order that is given, and can change much with that order.", "The remaining notes are on the crystal's structure and ground state.", "r²SCAN puts the magnetic metals Cr, Fe and Co too low in energy beside many of their compounds, so one that has been made can seem unstable, most of all where that element is among its competing phases.", "r²SCAN can give a metal moments that are too large, or that the real one lacks, and can choose the wrong order."], "caution": "The crystal's structure or ground state is in some doubt; see the notes after the results.", "structure": {"cell": {"a": 3.218, "b": 16.511, "c": 4.127}, "sites": [["Hf", "4c", 0, 0.0787, 0.25], ["Co", "4c", 0, 0.4512, 0.25], ["In", "4c", 0, 0.2971, 0.25]], "relaxed_in": "r²SCAN", "starting_structure": "a calculated one from the Alexandria database"}, "values": {"plasma_frequency_eV": 4.3, "rms_fermi_velocity_1e5_m_per_s": 6.01, "resistivity_times_mean_free_path_1e-16_ohm_m2": 16.9, "lowest_plasma_frequency_eV": 2.44, "highest_plasma_frequency_eV": 5.3, "resistivity_times_mean_free_path_along_best_axis_1e-16_ohm_m2": 13.1, "resistivity_times_mean_free_path_along_worst_axis_1e-16_ohm_m2": 39.7}, "ground_state": {"method": "r²SCAN", "program": "dft", "energy_above_hull_meV_per_atom": 69, "magnetic_order": "antiferromagnetic"}, "notes_on_the_results": {"notes": ["The plasma frequency is 5.30 eV along a, 4.62 along c and 2.44 along b, with a root mean square of 4.30. On their own k-mesh, these sums have 0.36 states per eV and atom at the Fermi level.", "The resistivity times λ is 13.1 × 10⁻¹⁶ Ω m² along a, 13.3 along c and 39.7 along b, with a harmonic mean of 16.9.", "The remaining notes are on the crystal's structure and ground state.", "Learned potentials relaxed some other structures of this formula and put them higher, and DFT didn't calculate them, so one may still be lower."]}, "run_times": {"this_property": ["r²SCAN single point with band energies, 8 runs (6 atoms, 810 k-points, spin-polarised): from 30 s (bands at 125 k-points) to 63 s (bands at 1,064 k-points) on 16 vCPUs (AMD EPYC), summing to 6.2 min.", "BoltzTraP2, band interpolation and Boltzmann transport, 4 runs (6 atoms, 12 bands): from 11 s (125 irreducible k-points) to 43 s (2,128 irreducible k-points) on 4 vCPUs, summing to 78 s.", "Together these used 1.7 vCPU-hours."]}}